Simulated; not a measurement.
{"formula": "Ba2AuBi2", "space_group": "C2/m", "property": "electric field gradients and quadrupole couplings", "method": {"name": "r²SCAN+rVV10", "program": "dft", "known_error": "These runs use's own PAW data, which differ from the ground state's."}, "notes": ["Spin–orbit coupling is left out, which can move the gradients at and beside Au and Bi. In our tests it moved some heavy elements' by next to nothing, and Bi's in Bi₂Se₃ by over half."], "caution": "Some of these results are doubtful; see the notes after them.", "structure": {"cell": {"a": 12.693, "b": 4.84, "c": 12.647, "beta": 112.06}, "sites": [["Ba", "4i", 0.0715, 0, 0.3968], ["Ba", "4i", 0.3119, 0, 0.8508], ["Au", "4i", 0.422, 0, 0.1901], ["Bi", "4i", 0.0642, 0, 0.92], ["Bi", "4i", 0.3348, 0, 0.3645]], "relaxed_in": "r²SCAN+rVV10", "starting_structure": "a calculated one from the Alexandria database"}, "values": {"sites": {"Ba1": {"Vzz_1e21_V_per_m2": -6.26, "asymmetry": 0.76, "isotope": "137Ba", "quadrupole_coupling_size_MHz": 35.7, "highest_NQR_line_MHz": 19.5}, "Ba2": {"Vzz_1e21_V_per_m2": 3.88, "asymmetry": 0.4, "isotope": "137Ba", "quadrupole_coupling_size_MHz": 22.1, "highest_NQR_line_MHz": 11.4}, "Au": {"Vzz_1e21_V_per_m2": 33.8, "asymmetry": 0.4, "isotope": "197Au", "quadrupole_coupling_size_MHz": 447, "highest_NQR_line_MHz": 229}, "Bi1": {"Vzz_1e21_V_per_m2": -70.3, "asymmetry": 0.95, "Vzz_axis": "at 79° to its shortest bond (to Au)", "isotope": "209Bi", "quadrupole_coupling_size_MHz": 718, "highest_NQR_line_MHz": 110}, "Bi2": {"Vzz_1e21_V_per_m2": 52.9, "asymmetry": 0.04, "Vzz_axis": "towards a neighbouring Au", "isotope": "209Bi", "quadrupole_coupling_size_MHz": 540, "highest_NQR_line_MHz": 90.0}}}, "ground_state": {"method": "r²SCAN+rVV10", "program": "dft", "energy_above_hull_meV_per_atom": 60, "magnetic_order": "none"}, "notes_on_the_results": {"notes": ["The gradients are for atoms at rest. Vzz is the tensor's principal value of largest size. A coupling is the size of eQVzz/h, for the isotope's tabulated quadrupole moment Q (Stone, IAEA, INDC(NDS)-0833, 2021, and for Bi arXiv:2503.19488). A site's number counts its element's sites in the structure's order.", "By Löwdin's projections in the DFT code, Bi1's p orbital along the axis of Vzz holds 1.41 electrons, and the two across it 1.10 each on average; Bi2's p orbital along the axis of Vzz holds 1.17 electrons, and the two across it 1.34 each on average. These counts move charge from anions to cations, so they compare only between sites with like neighbours, and to about 0.03 electron. In our tests such counts followed large changes of a gradient, but not always those of about 10%.", "The gradient at Au is less sure than the known error says. Those of linear gold(I) were 11 to 38% too small, and those of square-planar gold(III) up to 1.9 mm/s off, most of all where the measured one is near zero.", "At Ba1, Ba2 and Au, a coarser mesh of k-points may change the gradient by up to a quarter, or by 0.04 × 10²¹ V/m² where it is small.", "Where the asymmetry is near 1, Vzz's sign and axis say little."]}, "run_times": {"this_property": ["r²SCAN+rVV10 single point with electric field gradients (10 atoms, 1,152 k-points): 47 s on 16 vCPUs (Intel Xeon).", "r²SCAN+rVV10 single point with electric field gradients on a coarser k-mesh as a check (10 atoms, 540 k-points): 1.7 min on 4 vCPUs (Intel Xeon).", "r²SCAN+rVV10 single point (10 atoms, 240 k-points): 22 s on 16 vCPUs (AMD EPYC).", "Together these used 25 vCPU-minutes."]}}